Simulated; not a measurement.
{"formula": "WMoTe3Se", "space_group": "P3m1", "property": "piezoelectric response", "method": {"name": "r²SCAN+rVV10, from the Berry phases and stresses of strained cells, the Born charges and the vibrations at Γ, at 0 K, with the response to a field in r²SCAN", "program": "dft", "known_error": "In our tests of r²SCAN on three crystals like wurtzite, d₃₃ was 2 to 20% from the measured one, and a soft crystal's coefficients, or those whose electrons' and atoms' parts largely cancel, can be much further off."}, "notes": ["The coefficients are the independent ones of one domain, in Voigt's notation, with x along a and y in the plane of a and b. e is for a held strain, and d for a free crystal. Both change sign in the inverted crystal.", "The remaining notes are on the crystal's structure and ground state.", "The ground state's two gaps alone don't show whether spin–orbit coupling has inverted the bands.", "With spin–orbit coupling a gap in r²SCAN+rVV10 is usually too narrow, unless the bands are inverted, so it needn't be nearer the real one than the gap without."], "caution": "Some of these results are doubtful; see the notes after them.", "values": {"largest_longitudinal_e_C_per_m2": 0.02, "largest_longitudinal_d_pC_per_N": 0.2, "largest_shear_d_pC_per_N": 0.3, "size_of_hydrostatic_d_pC_per_N": 0.1, "largest_longitudinal_g_mV_m_per_N": 1.4, "largest_thickness_coupling_k2_percent": 0.0, "largest_shear_thickness_coupling_k2_percent": 0.0, "largest_clamped_film_e31f_C_per_m2": 0.02, "largest_harvesting_figure_GPa": 0.0, "e_C_per_m2": {"e15": 0.0, "e22": 0.02, "e31": 0.0, "e33": 0.0}, "d_pC_per_N": {"d15": 0.0, "d22": 0.2, "d31": 0.0, "d33": 0.1}, "elastic_constants_GPa": {"C11": 149, "C12": 32.4, "C13": 11.4, "C33": 44.9, "C44": 17.6, "C14": 0.0}}, "structure": {"cell": {"a": 3.474, "c": 27.92}, "sites": [["W", "1a", 0, 0, 0], ["W", "1b", "1/3", "2/3", 0.2434], ["Mo", "1a", 0, 0, 0.5001], ["Mo", "1b", "1/3", "2/3", 0.7566], ["Te", "1a", 0, 0, 0.1781], ["Te", "1a", 0, 0, 0.3088], ["Te", "1a", 0, 0, 0.6914], ["Te", "1a", 0, 0, 0.8217], ["Te", "1b", "1/3", "2/3", 0.4349], ["Te", "1b", "1/3", "2/3", 0.5653], ["Se", "1b", "1/3", "2/3", 0.0576], ["Se", "1b", "1/3", "2/3", 0.9424]], "relaxed_in": "r²SCAN+rVV10", "starting_structure": "a calculated one from the Alexandria database"}, "ground_state": {"method": "r²SCAN+rVV10", "program": "dft", "energy_above_hull_meV_per_atom": 34, "magnetic_order": "none"}, "notes_on_the_results": {"notes": ["The longitudinal e is largest in size along (x, y, z) = (0.00, 1.00, 0.02), at +0.02 C/m². Of that, −0.03 comes from the electrons with the atoms held, and +0.05 from the atoms' shifts, to which the vibration at 241 cm⁻¹ (73% Mo and 27% Te, by kinetic energy) gives +0.08.", "A plate's most nearly longitudinal thickness vibration has a coupling k² of under 0.1%, however the plate is cut. A shear thickness vibration's k² is under 0.1% in any cut.", "In a film that its substrate holds in the plane, the transverse coefficient e₃₁,f, which is the charge on its faces for a stretch in the plane, is up to 0.02 C/m² in size, with the film's normal along (x, y, z) = (0.00, −1.00, 0.01). The harvesting figure e₃₁,f²/ε is under 0.1 GPa.", "In size, the largest longitudinal d is 0.2 pC/N, along (x, y, z) = (0.00, 1.00, 0.03). The largest voltage coefficient g of a plate with electrodes on its faces, which is d over the free crystal's permittivity, both along its normal, is 1.4 mV m/N, along c. The largest shear coefficient of any cut is 0.3 pC/N in size, with the field along a, and the shear in a plane that contains the field. The hydrostatic coefficient, which is the polarisation that an equal pressure on all sides gives, is 0.1 pC/N in size. For a field along the polar axis, in whichever sense gives the larger result, the least of the three principal strain coefficients is 0.0 pC/N. That is no further from zero than its error of 0.8 pC/N, so its sign isn't settled.", "No total e here reaches 0.1 C/m², and two programs' values can differ by 0.02 C/m², so e and the figures that follow from it are rough.", "The lowest vibration at Γ, at 15 cm⁻¹, is too near zero to tell whether the crystal would distort.", "Spin–orbit coupling more than halves the gap in r²SCAN+rVV10, so these values, which leave it out, may be far off.", "The remaining notes are on the crystal's structure and ground state.", "In r²SCAN+rVV10, a gap as narrow as this crystal's is often half the real one, or less."]}, "run_times": {"this_property": ["r²SCAN+rVV10 finite-difference Γ-point phonons with their ground state (12 atoms, 144 k-points): 3.3 min on 16 vCPUs (AMD EPYC).", "r²SCAN DFPT permittivity and Born charges with their ground state (12 atoms, 144 k-points, further k-points of its own for the field's response): 94 s on 16 vCPUs (Intel Xeon).", "r²SCAN+rVV10 single point with Berry-phase polarisation, 5 runs (12 atoms, 338 k-points): 15 to 34 s each on 16 vCPUs (AMD EPYC), summing to 2.3 min.", "Together these used 1.9 vCPU-hours."]}}